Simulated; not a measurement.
{"formula": "Zn5Al", "space_group": "P4/mmm", "property": "electric field gradients and quadrupole couplings", "method": {"name": "r²SCAN", "program": "dft", "known_error": "In our tests on 74 crystals, 83 quadrupole couplings of various elements lay typically 10% from the measured ones, and within 25% four times in five, though small ones can be far off."}, "notes": ["The gradients are for atoms at rest. Vzz is the tensor's principal value of largest size. A coupling is the size of eQVzz/h, for the isotope's tabulated quadrupole moment Q (Stone, IAEA, INDC(NDS)-0833, 2021). A site's number counts its element's sites in the structure's order."], "caution": "Some of these results are doubtful; see the notes after them.", "structure": {"cell": {"a": 2.756, "c": 11.562}, "sites": [["Zn", "1a", 0, 0, 0], ["Zn", "2g", 0, 0, 0.3268], ["Zn", "2h", 0.5, 0.5, 0.1623], ["Al", "1d", 0.5, 0.5, 0.5]], "relaxed_in": "r²SCAN", "starting_structure": "a calculated one from the Alexandria database"}, "values": {"sites": {"Zn1": {"Vzz_1e21_V_per_m2": -0.16, "asymmetry": 0.0, "isotope": "67Zn", "quadrupole_coupling_size_MHz": 0.458, "highest_NQR_line_MHz": 0.137}, "Zn2": {"Vzz_1e21_V_per_m2": -0.4, "asymmetry": 0.0, "isotope": "67Zn", "quadrupole_coupling_size_MHz": 1.19, "highest_NQR_line_MHz": 0.356}, "Zn3": {"Vzz_1e21_V_per_m2": null}, "Al": {"Vzz_1e21_V_per_m2": 0.9, "asymmetry": 0.0, "Vzz_axis": "along c", "isotope": "27Al", "quadrupole_coupling_size_MHz": 3.21, "highest_NQR_line_MHz": 0.962}}}, "ground_state": {"method": "r²SCAN", "program": "dft", "energy_above_hull_meV_per_atom": 32, "magnetic_order": "none"}, "notes_on_the_results": {"notes": ["In 10²¹ V/m², Vzz comes out as −0.17 (asymmetry 0.00) at Zn3. That isn't given as a value, since it changes much with the k-points.", "By Löwdin's projections, Al's p orbital along the axis of Vzz holds 1.06 electrons, and the two across it 0.85 each on average. These counts move charge from anions to cations, so they compare only between sites with like neighbours, and to about 0.03 electron. In our tests such counts followed large changes of a gradient, but not always those of about 10%.", "At Zn1 and Zn2, a coarser mesh of k-points may change the gradient by up to a quarter, or by 0.04 × 10²¹ V/m² where it is small."]}, "run_times": {"this_property": ["r²SCAN single point with electric field gradients (6 atoms, 4,410 k-points): 9 s on 16 vCPUs (AMD EPYC).", "r²SCAN single point with electric field gradients (6 atoms, 2,048 k-points): 16 s on 4 vCPUs (AMD EPYC).", "r²SCAN single point (6 atoms, 972 k-points): 13 s on 4 vCPUs (AMD EPYC).", "Together these used 4.3 vCPU-minutes."]}}